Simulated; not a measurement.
{"formula": "FeTiO3", "space_group": "R-3", "property": "the elastic constants, and the bulk, shear and Young's moduli", "method": {"name": "small strains, starting from the crystal as relaxed in BEEF-vdW", "program": "VASP 6.6.1", "run_in": "BEEF-vdW", "as_run": ["VASP strained the relaxed crystal, in BEEF-vdW."], "in_general": "The cell is strained slightly along each independent direction, its atoms are relaxed, and the elastic constants are read from the stresses, in the ground state's own method and magnetic order. The moduli are Hill's means for a dense polycrystal at 0 K. They say how a perfect crystal gives at first, and nothing of when it yields or breaks. Our DFT code, VASP or ABINIT gives the forces and stresses, and our own scripts fit the constants to them. Outside our DFT code they also relax the atoms, and they correct VASP's stress for its cutoff.", "caveats": ["The ground state's runs didn't search the filling of the open d or f shell, so a state of lower energy, perhaps with a gap, may have been missed."]}, "notes": ["VASP strained the relaxed crystal, in BEEF-vdW."], "structure": {"cell": {"a": 5.101, "c": 14.274}, "sites": [["Fe", "6c", 0, 0, 0.1485], ["Ti", "6c", 0, 0, 0.3539], ["O", "18f", 0.0145, 0.3662, 0.9212]], "relaxed_in": "BEEF-vdW", "starting_structure": "a measured one from the Crystallography Open Database"}, "values": {"bulk_modulus_in_GPa": null, "shear_modulus_in_GPa": null, "Young's_modulus_in_GPa": null}, "notes_on_the_results": {"notes": ["Stiffness: no result. A strained cell's calculation didn't finish."]}, "run_times": {"this_calculation": ["The learned potential PET-OMat, finite-difference Hessian to precondition DFT's relaxation, 4 runs (20 atoms): 9 to 11 s each on 4 vCPUs (Intel Xeon), summing to 39 s.", "VASP, BEEF-vdW relaxation in a fixed cell for the elastic constants, 3 runs (20 atoms, 630 k-points, spin-polarised): from 3.7 h (6 steps) to 5.0 h (5 steps) on 32 vCPUs, summing to 13 h.", "VASP, BEEF-vdW relaxation in a fixed cell for the elastic constants, unfinished (20 atoms, 630 k-points, spin-polarised): 10 h on 32 vCPUs (AMD EPYC).", "Together these used 751 vCPU-hours."]}}